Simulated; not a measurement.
{"formula": "La4RuSi", "space_group": "C2/c", "property": "magnetic moments under pressure", "method": {"name": "r²SCAN, from cells of slightly less and more volume with the shape and atoms relaxed, at 0 K", "program": "dft", "known_error": "In our tests of r²SCAN on three strongly magnetic metals, the net moment's fall with pressure was within 12% of the measured one in two of them, but three times too small in YFe₂, and in 29 crystals whose d ln m/d ln V was 1 or more, another meta-GGA found no magnetic order in half, and typically differed by a factor of two in the rest."}, "caution": "The crystal's structure or ground state is in some doubt; see the notes after the results.", "structure": {"cell": {"a": 9.104, "b": 14.096, "c": 6.451, "beta": 121.52}, "sites": [["La", "8f", 0.1215, 0.1857, 0.0826], ["La", "8f", 0.2179, 0.4372, 0.3166], ["Ru", "4e", 0, 0.0061, 0.25], ["Si", "4e", 0, 0.6254, 0.25]], "relaxed_in": "r²SCAN", "starting_structure": "a calculated one from the Alexandria database"}, "values": {"log_moment_slope_with_log_volume": 5.73, "hydrostatic_bulk_modulus_GPa": 34.1}, "ground_state": {"method": "r²SCAN", "program": "dft", "energy_above_hull_meV_per_atom": 61, "magnetic_order": "ferromagnetic", "kind_of_order_is_decided_in_this_method": false}, "notes_on_the_results": {"notes": ["With 2% less and more volume (steps of 0.02 in ln V), and the shape and atoms relaxed, in the same magnetic order, the pressure changes by +0.69 and −0.67 GPa, which is a bulk modulus of 34.1 GPa. Each 1% of volume changes a by 0.29%, b by 0.44% and c by 0.40%, and the angles too.", "The integral of the spin density's size, which is 0.15 μB per atom, changes by −13.26% when squeezed and by +9.67% when stretched, so d ln m/d ln V is 5.73. The net moment changes by −0.062 and +0.056 μB per formula unit.", "The remaining notes are on the crystal's structure and ground state.", "The magnetic order is undecided, since a rougher run with opposed spins, which are slight within the atomic spheres, ended near or below parallel spins and wasn't followed up. DFT often gives a metal weak moments that the real one lacks, so this one's may not be real."]}, "run_times": {"this_property": ["r²SCAN relaxation in a fixed cell, 9 runs (12 atoms, 288 k-points, spin-polarised): from 2.8 min (2 steps) to 7.2 min (5 steps) on 16 vCPUs (Intel Xeon), summing to 46 min."]}}